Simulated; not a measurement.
{"formula": "Sr4Nb3MoO12", "space_group": "Im-3m", "property": "Bader charges", "method": {"name": "r²SCAN+U (U = 2.7 eV on Mo), with Bader's analysis of the density", "program": "our DFT code", "known_error": "In our tests on over 100 crystals, our DFT code's and VASP's mean charges of an element differed by 0.01 e in the median, and by about 0.3 e at most, in perchlorates, where our DFT code's match a calculation with all the electrons."}, "notes": ["A Bader charge is not an oxidation state: in a salt it's usually smaller, and in an alloy it also counts how the atoms share the space.", "Our own script averages the atoms' charges, and gives any maximum of the density on a bond between two like atoms of a non-metal or metalloid to those atoms.", "Electrons between the atoms, as in an electride, count as an atom's unless the density has a maximum there.", "The remaining notes are on the crystal's structure and ground state.", "r²SCAN+U can choose the wrong magnetic order, or give one to a crystal that really has none."], "caution": "The crystal's structure or ground state is in some doubt; see the notes after the results.", "values": {"mean_charges_e": {"Sr": 1.64, "Nb": 2.6, "Mo": 2.0, "O": -1.36}, "mean_basin_volumes_Å3": {"Sr": 16.6, "Nb": 9.4, "Mo": 11.3, "O": 13.2}}, "structure": {"cell": {"a": 8.084}, "sites": [["Sr", "8c", 0.25, 0.25, 0.25], ["Nb", "6b", 0, 0.5, 0.5], ["Mo", "2a", 0, 0, 0], ["O", "12d", 0.25, 0, 0.5], ["O", "12e", 0.2557, 0, 0]], "relaxed_in": "r²SCAN+U (U = 2.7 eV on Mo)", "starting_structure": "a calculated one from the Alexandria database"}, "ground_state": {"method": "r²SCAN+U", "program": "our DFT code", "energy_above_hull_meV_per_atom": 63, "magnetic_order": "ferromagnetic"}, "notes_on_the_results": {"notes": ["The remaining notes are on the crystal's structure and ground state.", "The lowest calculated mixture of competing phases rests on the fitted energy of Mo, with which that metal's compounds are usually off by 0.1 eV for each of its atoms, and seldom by over 0.3. Alloys and other metal-rich compounds of Mo are left out in r²SCAN+U, and one of them might lower the mixture.", "The ground state's Fermi level lies about 1.0 eV above a gap of about 0.7 eV, with 2 electrons between them for every 20 atoms.", "The crystal comes out as a metal with its U, which suits insulators: a U favours moments, and an order of charges or orbitals that would open a gap can be missed."]}, "run_times": {"this_property": ["Our DFT code, r²SCAN+U single point with Bader charges (20 atoms, 7×7×7 k-mesh, spin-polarised): 19 s on 16 vCPUs (AMD EPYC)."]}}